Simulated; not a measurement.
{"formula": "CuPdIrS4", "space_group": "Imma", "property": "orbital make-up of the electronic states", "method": {"name": "r²SCAN, with Löwdin's projections of the states", "program": "our DFT code", "known_error": "In our tests on 61 crystals, our DFT code and VASP agreed within 0.05 eV on a centre and 1 point on a share nine times in ten, but another choice of orbitals often changes a share by 10 to 60% of itself, and typically moves a centre by 0.1 eV, or by 0.3 for an early metal's d and 0.7 for a metal's p."}, "notes": ["Our DFT code projects the states on free atoms' orbitals, made orthogonal by Löwdin's method, and our own script averages over energy, so counts and shares are approximate.", "A shell's centre is the mean energy of the middle 80% of its filled states, over all its element's atoms, and its marks are the means around their 10% and 90% points. Its count includes its share of the bonds, so a formally empty shell has one too.", "Energies are from the Fermi level, and states are counted down to −12 eV, or −17 for S 3p. A shell may have gaps between its marks, so its centre is a mean and needn't be a level. Weight in a distant band can pull a mark far out, and the centre too.", "Densities of states are of both spins, and are converged to about 5%, except beside narrow peaks and in dips. Those at the Fermi level are averaged over about 0.1 eV, so beside a steep edge they take in its tail.", "The rest of the states lies in shells that aren't named, such as most elements' outer s, or in no orbital, as between the atoms. Most metals' empty p shells aren't projected on, so their neighbours' counts and shares take in part of that weight.", "These states are calculated without spin–orbit coupling, which would split Ir 5d.", "The remaining notes are on the crystal's structure and ground state.", "r²SCAN puts Cu's and Ag's filled d levels too high, so such a compound's gap is typically 0.6 to 1.1 eV too narrow, and can close."], "structure": {"cell": {"a": 6.979, "b": 7.039, "c": 9.87}, "sites": [["Cu", "4e", 0, 0.25, 0.6256], ["Pd", "4c", 0.25, 0.25, 0.25], ["Ir", "4a", 0, 0, 0], ["S", "8h", 0, 0.0157, 0.2396], ["S", "8i", 0.2273, 0.25, 0.0066]], "relaxed_in": "r²SCAN", "starting_structure": "a calculated one from the Alexandria database"}, "values": {"filled_shells": {"Cu 3d": {"electrons_per_atom": 9.6, "centre_eV": -2.45, "lower_mark_eV": -4.2, "upper_mark_eV": -1.2}, "Pd 4d": {"electrons_per_atom": 8.6, "centre_eV": -4.3, "lower_mark_eV": -6.3, "upper_mark_eV": -2.3}, "Ir 5d": {"electrons_per_atom": 7.5, "centre_eV": -3.09, "lower_mark_eV": -6.1, "upper_mark_eV": -0.8}, "S 3p": {"electrons_per_atom": 4.5, "centre_eV": -4.23, "lower_mark_eV": -6.6, "upper_mark_eV": -1.0}}, "states_at_the_fermi_level_per_eV_per_atom": 0.12, "mean_states_per_eV_per_atom_in_ranges_from_the_fermi_level": {"−1.5 to 0 eV": 0.64, "−0.3 to 0 eV": 0.39, "0 to 0.3 eV": 0.17, "0 to 1.5 eV": 0.37}, "shares_at_the_fermi_level_percent": {"S 3p": 48, "Ir 5d": 23, "Pd 4d": 13, "Cu 3d": 10, "the rest": 6}, "states_at_the_fermi_level_per_eV_per_atom_of_its_element": {"Cu 3d": 0.083, "Pd 4d": 0.12, "Ir 5d": 0.2, "S 3p": 0.1}}, "ground_state": {"method": "r²SCAN", "program": "our DFT code", "energy_above_hull_meV_per_atom": 25, "magnetic_order": "none"}, "notes_on_the_results": {"notes": ["Within 1.5 eV of the Fermi level the density of states, per eV and atom and averaged over about 0.1 eV, is highest (0.99) at −1.40 eV. Within 1.5 eV of the Fermi level it is lowest (0.11) at +0.05 eV."]}, "run_times": {"this_property": ["Our DFT code, r²SCAN single point with density of states (14 atoms, 6×6×6 k-mesh, 12×12×12 k-mesh for the density of states): 45 s on 16 vCPUs (AMD EPYC)."]}}